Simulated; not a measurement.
{"molecule": "PtI4", "what": "How platinum tetraiodide ionises, takes up an electron and breaks into ions, in the gas", "formula": "I4Pt", "about": "Each species is calculated as one molecule in vacuum, in its lowest form found. Molecules are chosen to fill series, and some have never been made.", "series": ["The ions of MI4, in the gas", "The ions of PtX4, in the gas", "The ions of PtIₙ, in the gas", "Ions by the loss of I from MI4, in the gas", "Ions by the loss of X from PtX4, in the gas", "Ions by the loss of I from PtIₙ, in the gas"], "method": {"program": "PySCF 2.15.1, with density fitting. Our own code converges most of its orbitals, by direct minimisation, moves the atoms, and does some of its sums in a faster order.", "structures": "Relaxed in ωB97X-D3(BJ) and def2-TZVP (def2-SVP on C and H past 12 atoms), with core potentials beyond Kr, and with diffuse s and p functions for an anion. Differences of its forces gave the harmonic vibrations. Hirshfeld's charges and spins rest on spherical, spin-restricted Hartree–Fock atoms in their ground configurations, with fractional fillings.", "search": "A neutral's shapes, conformers and spins were searched with the learned potential OrbMol-v2, and then with DFT. Each ion was relaxed in its likely spins, first in def2-SVP, from the neutral's structure, from forms that the potential proposed and, with up to 8 atoms, from stretched and bent ones. It's the lowest form that any start reached, even if its bonds changed. Other isomers weren't searched for, and may lie lower.", "energies": "Differences of single points on those structures, with all electrons and scalar relativity (X2C), in x2c-TZVPPall with diffuse s, p and d functions (on H, x2c-TZVPall with a diffuse s). Each electronic state is the lowest found in ωB97X-D3(BJ), and the other methods start from it. Open shells are unrestricted, and so is a singlet where that was found to lower it. The main method is ωB97M-V, whose VV10 term is added after convergence, and B2GP-PLYP is a double hybrid. Each species has the spin that is lowest in ωB97M-V, unless all three other functionals put another lower. PBE0, and r²SCAN more so, tend to spread a hole or an extra electron too widely, which makes such ions too stable. An anion counts only if it holds its electron, in ωB97M-V and at its own structure, since the energy of one that doesn't depends on the basis.", "CCSD(T)": "On BHandHLYP's determinant of the same state, in x2c-QZVPPall with diffuse s to f functions (on H, x2c-TZVPPall with diffuse s and p). The empty orbitals are cut to the natural ones with fillings over about 10⁻⁴, and MP2 adds the rest. The valence is correlated, with the outer core of groups 1 to 12 and the filled d shell of groups 13 and 14. It isn't extrapolated to a complete basis.", "shared_terms": "Every method's value includes the same spin–orbit shift, from two-component X2C with Boettger's screening, in a split-valence basis, with 30% exact and 70% non-collinear Slater exchange, whose spin part is scaled where a transition metal's spin would otherwise change. In tests that scaling itself lowered a state by up to 0.14 eV (2% of an ionisation energy), and which states had it isn't recorded. The shift can also miss much of a degenerate level's lowering, which matters most in small radicals of heavy metals. Adiabatic values and thresholds are for 0 K, with the same unscaled zero-point energies. Vertical ones have none. An affinity is positive where the anion lies below the neutral.", "neutrals_whose_search_was_refined_in_PBE0-D3(BJ)_in_dft": ["PtI4", "PtI3"]}, "checks_against_measurements": ["On 24 measured vertical ionisation energies of transition metals' compounds (d⁰ and d¹⁰ halides and oxides, metallocenes and two carbonyls), ωB97M-V is off by a mean of 0.22 eV (2.3%), which passes the limit of 5% that was set beforehand, as do its trends. It had no case like this one, so this counts as unchecked.", "On 23 measured adiabatic ionisation energies of transition metals' compounds (small oxides, carbonyls, Cp compounds and three monofluorides), ωB97M-V is off by a mean of 0.22 eV (2.9%), which passes the limit of 5% that was set beforehand, as do its trends. It had no case like this one, so this counts as unchecked.", "On 36 measured adiabatic electron affinities of transition metals' compounds (mostly oxides and carbonyls, with only two halides), ωB97M-V is off by a mean of 0.20 eV (9.8%), which passes the limit of 12% that was set beforehand, as do its trends. It had no case like this one, so this counts as unchecked.", "On 14 measured vertical detachment energies (two thirds of them of metal halides' closed-shell anions), ωB97M-V is off by a mean of 0.13 eV (2.7%), but that is too few to judge. It gave no value for 1 more. Its mean signed error is -2.0%, and its largest is 0.22 eV. Its differences between related molecules are 17% off, and 5 of the 5 that are clearly not zero have the right sign. The other methods' mean errors are PBE0-D3(BJ) 11.1% on 14, r²SCAN-D4 15.0% on 14, B2GP-PLYP-D3(BJ) 5.4% on 14, CCSD(T) 1.2% on 14.", "On 16 measured thresholds of dissociative ionisation (of halomethanes, three hydrides and three carbonyls), ωB97M-V is off by a mean of 0.25 eV (2.1%), which passes the limit of 3% that was set beforehand, as do its trends. It had no case like this one, so this counts as unchecked.", "Vertical affinities and the other thresholds have no check of their own."], "check_of_the_search": "120 of these molecules, of up to 25 atoms, were drawn at random and calculated again from other starts, with twice the search. Of 63 main-group ones, 59 kept their ionisation energies and adiabatic affinity within 0.05 eV (about 0.5% of an ionisation energy), and in 1 a value changed by over 0.2 eV or only one search found the ion. Of 57 with a transition metal, 54 kept their ionisation energies and adiabatic affinity within 0.05 eV (about 0.5% of an ionisation energy), and in none a value changed by over 0.2 eV or only one search found the ion.", "check_in_a_second_code": "Psi4 1.11 repeated ωB97M-V's single points for 56 small molecules drawn at random, from its own first guess and with no search for the electronic state. Of 99 adiabatic ionisation energies and affinities, 88 agree within 0.02 eV (about 0.2% of an ionisation energy, or 1% of an affinity), and 9 differ by over 0.1 eV. In 8 of those Psi4's total energies are the higher, as they would be if it stopped in a higher state. The median difference is 0.3 meV. ", "doubts": ["ωB97X-D3(BJ)'s bonds from iodine to heavy atoms are often 1 to 2% shorter than PBE0-D3(BJ)'s, and probably too short and stiff. We estimate that this lowers every method's vertical affinity and detachment energy by about 0.05 eV for each iodine, and by up to 0.3 eV (10 to 17%) in SnI4.", "Some of these results are doubtful; see the notes after them."], "ionisation": {"vertical_ionisation_energy": {"eV": {"ωB97M-V": 8.53, "PBE0-D3(BJ)": 8.33, "r²SCAN-D4": 8.19, "B2GP-PLYP-D3(BJ)": 8.5, "CCSD(T)": 8.5}, "agreement": "They agree on its sign, and span 0.34 eV (4% of ωB97M-V's).", "of_which_eV": {"spin–orbit": -0.38}}, "adiabatic_ionisation_energy": {"the_ion_is": "rearranged", "eV": {"ωB97M-V": 7.99, "PBE0-D3(BJ)": 8.27, "r²SCAN-D4": 8.73, "B2GP-PLYP-D3(BJ)": 8.38, "CCSD(T)": 8.07}, "agreement": "They agree on its sign, and span 0.74 eV (9% of ωB97M-V's).", "of_which_eV": {"zero-point": 0.01, "spin–orbit": 0.19}}, "the_ion's_relaxation_from_the_neutral's_structure_in_ωB97M-V_eV": -1.11, "the_orbital_that_is_emptied_in_ωB97M-V": {"percent_on": {"I 5p": 90, "Pt 5d": 10}, "rms_radius_Å": 2.8, "without_that_electron_it_is_a": "quartet"}, "notes": ["PtI4⁺ has 2 new I–I contacts at a bonding distance (2.63, 2.95 Å).", "A spectrum is unlikely to show the adiabatic value, since that form is so unlike the neutral, and a barrier may lie between them.", "In the search's def2-SVP, the lowest form with the neutral's bonds is a doublet 1.0 eV higher, which may not be a minimum."]}, "attachment": {"vertical_electron_affinity": {"eV": {"ωB97M-V": 4.27, "PBE0-D3(BJ)": 3.94, "r²SCAN-D4": 3.72, "B2GP-PLYP-D3(BJ)": 3.86, "CCSD(T)": 4.09}, "agreement": "They agree on its sign, and span 0.55 eV (13% of ωB97M-V's).", "of_which_eV": {"spin–orbit": -0.13}}, "adiabatic_electron_affinity": {"eV": {"ωB97M-V": 4.59, "PBE0-D3(BJ)": 4.21, "r²SCAN-D4": 3.99, "B2GP-PLYP-D3(BJ)": 4.14, "CCSD(T)": 4.4}, "agreement": "They agree on its sign, and span 0.60 eV (13% of ωB97M-V's).", "of_which_eV": {"zero-point": 0.0, "spin–orbit": -0.16}}, "anion's_vertical_detachment_energy": {"eV": {"ωB97M-V": 4.51, "PBE0-D3(BJ)": 4.1, "r²SCAN-D4": 3.92, "B2GP-PLYP-D3(BJ)": 4.1, "CCSD(T)": 4.3}, "agreement": "They agree on its sign, and span 0.59 eV (13% of ωB97M-V's).", "of_which_eV": {"spin–orbit": -0.21}}, "the_ion's_relaxation_from_the_neutral's_structure_in_ωB97M-V_eV": -0.35, "the_extra_electron's_orbital_in_the_relaxed_anion_in_ωB97M-V": {"percent_on": {"I 5p": 98}, "rms_radius_Å": 3.0, "without_that_electron_it_is_a": "triplet"}}, "breaking": {"a_threshold_is": "The least energy that an electron has to bring, for two parts at rest in their lowest forms. An ion can appear later than that, since no barrier or rate of breaking is calculated, and attachment happens only at the molecule's resonances, which aren't calculated either. A negative threshold means that the step gives out energy. To break a bond into neutrals or an ion pair, an electron usually has to excite the molecule first, which can take several eV more than the energy given. Only the breaks that are listed were calculated, and another, such as one within a ligand or the loss of H2 or HX, may need less.", "breaks": [{"parts": [{"species": "PtI3", "name": "platinum triiodide", "spins": {"PtI3": "doublet", "PtI3⁺": "triplet", "PtI3⁻": "singlet"}, "in_ωB97M-V_eV": {"adiabatic ionisation energy, to PtI3⁺ (rearranged)": 8.67, "adiabatic electron affinity": 4.12}, "notes": ["PtI3⁺ has 1 new I–I contact at a bonding distance (2.88 Å).", "In the search's def2-SVP, the lowest form with the neutral's bonds is a singlet 0.2 eV higher, which may not be a minimum."]}, {"species": "I", "name": "iodine atom", "spins": {"I": "doublet", "I⁺": "triplet", "I⁻": "singlet"}, "in_ωB97M-V_eV": {"adiabatic ionisation energy": 10.32, "adiabatic electron affinity": 2.92}}], "thresholds": [{"bond dissociation energy at 0 K": "PtI4 → PtI3 + I", "eV": {"ωB97M-V": 0.95, "PBE0-D3(BJ)": 1.25, "r²SCAN-D4": 1.37, "B2GP-PLYP-D3(BJ)": 1.29, "CCSD(T)": 0.95}, "agreement": "They agree on its sign, and span 0.42 eV (44% of ωB97M-V's).", "of_which_eV": {"zero-point": -0.02, "spin–orbit": -0.2}}, {"dissociative ionisation": "e⁻ + PtI4 → PtI3⁺ (rearranged) + I + 2 e⁻", "eV": {"ωB97M-V": 9.62, "PBE0-D3(BJ)": 9.93, "r²SCAN-D4": 10.1, "B2GP-PLYP-D3(BJ)": 10.1, "CCSD(T)": 9.69}, "agreement": "They agree on its sign, and span 0.48 eV (5% of ωB97M-V's).", "of_which_eV": {"zero-point": -0.01, "spin–orbit": -0.28}, "dissociation_energy_of_PtI4⁺_into_these_in_ωB97M-V_eV": 1.63}, {"dissociative ionisation": "e⁻ + PtI4 → PtI3 + I⁺ + 2 e⁻", "eV": {"ωB97M-V": 11.27, "PBE0-D3(BJ)": 11.61, "r²SCAN-D4": 11.75, "B2GP-PLYP-D3(BJ)": 11.56, "CCSD(T)": 11.2}, "agreement": "They agree on its sign, and span 0.55 eV (5% of ωB97M-V's).", "of_which_eV": {"zero-point": -0.02, "spin–orbit": -0.41}, "dissociation_energy_of_PtI4⁺_into_these_in_ωB97M-V_eV": 3.28}, {"dissociative attachment": "e⁻ + PtI4 → PtI3⁻ + I", "eV": {"ωB97M-V": -3.18, "PBE0-D3(BJ)": -2.51, "r²SCAN-D4": -2.18, "B2GP-PLYP-D3(BJ)": -2.46, "CCSD(T)": -2.98}, "agreement": "They agree on its sign, and span 1.00 eV (31% of ωB97M-V's).", "of_which_eV": {"zero-point": -0.02, "spin–orbit": 0.03}, "dissociation_energy_of_PtI4⁻_into_these_in_ωB97M-V_eV": 1.41}, {"dissociative attachment": "e⁻ + PtI4 → PtI3 + I⁻", "eV": {"ωB97M-V": -1.98, "PBE0-D3(BJ)": -1.72, "r²SCAN-D4": -1.64, "B2GP-PLYP-D3(BJ)": -1.62, "CCSD(T)": -1.99}, "agreement": "They agree on its sign, and span 0.37 eV (19% of ωB97M-V's).", "of_which_eV": {"zero-point": -0.02, "spin–orbit": 0.1}, "dissociation_energy_of_PtI4⁻_into_these_in_ωB97M-V_eV": 2.61}, {"ion pair": "e⁻ + PtI4 → PtI3⁺ (rearranged) + I⁻ + e⁻", "eV": {"ωB97M-V": 6.7, "PBE0-D3(BJ)": 6.96, "r²SCAN-D4": 7.09, "B2GP-PLYP-D3(BJ)": 7.18, "CCSD(T)": 6.75}, "agreement": "They agree on its sign, and span 0.48 eV (7% of ωB97M-V's).", "of_which_eV": {"zero-point": -0.01, "spin–orbit": 0.02}}]}], "notes": ["In ωB97M-V the lowest dissociative ionisation here is e⁻ + PtI4 → PtI3⁺ (rearranged) + I + 2 e⁻, at 9.62 eV. It's the lowest in the other methods too.", "Of the thresholds given, the lowest whose ion keeps its own bonds is e⁻ + PtI4 → PtI3 + I⁺ + 2 e⁻, at 11.27 eV.", "In ωB97M-V the lowest dissociative attachment here is e⁻ + PtI4 → PtI3⁻ + I, at -3.18 eV. It's the lowest in the other methods too."]}, "structures": [{"species": "PtI4", "spin": "triplet", "⟨S²⟩_in_ωB97M-V": 2.02, "spins_relaxed": ["singlet", "triplet"], "in_ωB97X-D3(BJ)": {"parts": [{"part": "Pt", "count": 1, "Hirshfeld_charge_e": 0.25, "Hirshfeld_spin": 0.72}, {"part": "I", "count": 4, "distances_Å": {"Pt–I": 2.52}, "Hirshfeld_charge_e": -0.06, "Hirshfeld_spin": 0.32}], "angles_degrees": {"I–Pt–I": [95, 145]}, "zero_point_energy_eV": 0.065, "harmonic_wavenumbers_cm⁻¹": "29 34 35 64 65 174 187 231 232", "atoms_Å": "Pt 0.000 0.000 0.000; I -0.692 -0.395 -2.390; I -0.672 1.013 2.207; I 1.724 1.756 -0.545; I -0.370 -2.383 0.730"}}, {"species": "PtI4⁺", "spin": "doublet", "⟨S²⟩_in_ωB97M-V": 0.76, "spins_relaxed": ["doublet", "quartet", "sextet"], "starts_relaxed": {"by the learned potential": 44, "by DFT": 16}, "in_ωB97X-D3(BJ)": {"parts": [{"part": "Pt", "count": 1, "Hirshfeld_charge_e": 0.06, "Hirshfeld_spin": 0.05}, {"part": "I", "count": 2, "distances_Å": {"Pt–I": 2.529}, "Hirshfeld_charge_e": 0.15, "Hirshfeld_spin": 0.44}, {"part": "I", "count": 2, "distances_Å": {"Pt–I": 2.624}, "Hirshfeld_charge_e": 0.32, "Hirshfeld_spin": 0.03}], "angles_degrees": {"I–Pt–I": [60, 71, 114, 174]}, "zero_point_energy_eV": 0.075, "harmonic_wavenumbers_cm⁻¹": "36 48 54 108 120 159 191 238 256", "atoms_Å": "Pt 0.000 0.000 0.000; I 1.051 -0.600 -2.221; I -1.125 0.369 2.342; I 0.660 2.135 -1.184; I -0.763 -2.069 1.421"}}, {"species": "PtI4⁻", "spin": "doublet", "⟨S²⟩_in_ωB97M-V": 0.76, "spins_relaxed": ["doublet", "quartet"], "starts_relaxed": {"by the learned potential": 40, "by DFT": 17}, "in_ωB97X-D3(BJ)": {"parts": [{"part": "Pt", "count": 1, "Hirshfeld_charge_e": 0.15, "Hirshfeld_spin": 0.5}, {"part": "I", "count": 2, "distances_Å": {"Pt–I": 2.539}, "Hirshfeld_charge_e": -0.23, "Hirshfeld_spin": 0.22}, {"part": "I", "count": 2, "distances_Å": {"Pt–I": 2.586}, "Hirshfeld_charge_e": -0.35, "Hirshfeld_spin": 0.03}], "angles_degrees": {"I–Pt–I": [91, 148, 171]}, "zero_point_energy_eV": 0.069, "harmonic_wavenumbers_cm⁻¹": "27 69 71 75 81 164 181 216 227", "atoms_Å": "Pt 0.000 0.000 0.000; I -0.649 -0.418 -2.419; I -0.617 1.016 2.243; I 1.312 2.128 -0.663; I -0.968 -2.291 0.709"}}], "notes_on_the_results": {"doubts": ["The spin–orbit shift, which is only rough for a transition metal's ions, is 0.41 eV for e⁻ + PtI4 → PtI3 + I⁺ + 2 e⁻ (and over 0.3 eV for the vertical ionisation energy).", "The singlet of PtI3⁺ lies too close to its triplet to be sure of its spin.", "In PBE0-D3(BJ) and r²SCAN-D4, PtI4⁺ at the neutral's structure slid away from the electronic state that it started in."]}, "run_times": ["ωB97X-D3(BJ) relaxations of a neutral species, with its vibrations, and its single points in four functionals and with spin–orbit coupling, and its ions at that structure, its Hartree–Fock orbitals and its dipole in small fields, in PySCF (5 atoms): 2,475 s on 16 vCPUs (AMD EPYC).", "CCSD(T) in a quadruple-zeta basis, in PySCF, 12 runs (4 to 5 atoms): 211 to 5,702 s each on 16 vCPUs (AMD EPYC, Intel Xeon).", "search over the ions' shapes, conformers and spins, with the learned potential OrbMol-v2, 2 runs (4 to 5 atoms): 29 to 34 s each on 4 vCPUs (AMD EPYC).", "ωB97X-D3(BJ) relaxations of a cation, with its vibrations, and its single points in four functionals and with spin–orbit coupling, in PySCF (5 atoms): 2,535 s on 16 vCPUs (AMD EPYC).", "ωB97X-D3(BJ) relaxations of an anion, with its vibrations, and its single points in four functionals and with spin–orbit coupling, in PySCF (5 atoms): 2,387 s on 16 vCPUs (AMD EPYC).", "ωB97X-D3(BJ) relaxations of a neutral species, with its vibrations, and its single points in four functionals and with spin–orbit coupling, and its ions at that structure, its Hartree–Fock orbitals and its dipole in small fields, in PySCF (4 atoms): 2,426 s on 8 vCPUs (AMD EPYC).", "ωB97X-D3(BJ) relaxations of a cation, with its vibrations, and its single points in four functionals and with spin–orbit coupling, in PySCF (4 atoms): 1,481 s on 8 vCPUs (AMD EPYC).", "ωB97X-D3(BJ) relaxations of an anion, with its vibrations, and its single points in four functionals and with spin–orbit coupling, in PySCF (4 atoms): 2,050 s on 8 vCPUs (AMD EPYC).", "ωB97X-D3(BJ) relaxations of a neutral species, with its vibrations, and its single points in four functionals and with spin–orbit coupling, and its ions at that structure, its Hartree–Fock orbitals and its dipole in small fields, in PySCF (1 atoms): 43 s on 4 vCPUs (AMD EPYC).", "CCSD(T) in a quadruple-zeta basis, in PySCF, 3 runs (1 atoms): 11 to 45 s each on 4 vCPUs (AMD EPYC).", "ωB97X-D3(BJ) relaxations of a cation, with its vibrations, and its single points in four functionals and with spin–orbit coupling, in PySCF (1 atoms): 61 s on 4 vCPUs (AMD EPYC).", "ωB97X-D3(BJ) relaxations of an anion, with its vibrations, and its single points in four functionals and with spin–orbit coupling, in PySCF (1 atoms): 39 s on 4 vCPUs (AMD EPYC)."]}